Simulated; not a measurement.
{"formula": "La2WO6", "space_group": "P2_12_12_1", "property": "elastic stiffness", "method": {"name": "r²SCAN, from the stresses under strains of about 1% with the atoms relaxed, at 0 K", "program": "dft", "known_error": "In our tests of r²SCAN on semiconductors and insulators without moments, the bulk modulus was typically 6% from the measured one (167 crystals), and the shear modulus 4%, mostly too high (57)."}, "notes": ["The constants are the independent ones, in Voigt's notation, with x along a and y in the plane of a and b.", "The first three moduli are a polycrystal's, as Hill's means of Reuss's and Voigt's bounds, and they give the sound speeds and the Debye temperature. The hydrostatic bulk modulus is a single crystal's, in the limit of zero pressure. The minimum conductivity is Cahill's estimate of what vibrations alone would carry in the same solid fully disordered, at high temperature, and isn't the crystal's.", "An elastically stable crystal can still have unstable vibrations.", "The values leave out spin–orbit coupling.", "The remaining notes are on the crystal's structure and ground state.", "A crystal with this formula and space group has been made, but this one began from another, predicted structure, and needn't have the same arrangement of atoms.", "In a wide-gap oxide of Ti, V, Nb, Ta, Mo or W, the gap in r²SCAN is typically 0 to 15% below the measured edge of absorption, by our tests."], "values": {"bulk_modulus_GPa": 119, "shear_modulus_GPa": 47.2, "young_modulus_GPa": 125, "poisson_ratio": 0.32, "elastically_stable": true, "elastic_constants_GPa": {"C11": 191, "C12": 86.6, "C13": 98.1, "C22": 175, "C23": 81.0, "C33": 176, "C44": 42.0, "C55": 48.0, "C66": 55.6}, "density_g_per_cm3": 6.92, "hydrostatic_bulk_modulus_GPa": 119, "bulk_modulus_bounds_GPa": [119, 119], "shear_modulus_bounds_GPa": [46.9, 47.5], "universal_anisotropy_index": 0.07, "bulk_over_shear_modulus": 2.52, "young_moduli_along_x_y_z_GPa": [124, 125, 115], "linear_compressibilities_along_x_y_z_per_TPa": [2.25, 3.24, 2.94], "longitudinal_sound_speed_km_per_s": 5.12, "transverse_sound_speed_km_per_s": 2.61, "mean_sound_speed_km_per_s": 2.93, "debye_temperature_K": 354, "minimum_lattice_thermal_conductivity_W_per_m_K": 0.95}, "structure": {"cell": {"a": 5.473, "b": 9.418, "c": 10.378}, "sites": [["La", "4a", 0.0276, 0.1051, 0.4583], ["La", "4a", 0.0241, 0.2202, 0.8657], ["W", "4a", 0.0413, 0.4963, 0.3555], ["O", "4a", 0.0647, 0.8527, 0.0211], ["O", "4a", 0.1727, 0.9513, 0.2771], ["O", "4a", 0.1803, 0.6343, 0.2455], ["O", "4a", 0.2041, 0.6359, 0.8245], ["O", "4a", 0.2151, 0.1099, 0.0606], ["O", "4a", 0.2526, 0.5884, 0.4897]], "relaxed_in": "r²SCAN", "starting_structure": "a calculated one from the Alexandria database"}, "ground_state": {"method": "r²SCAN", "program": "dft", "energy_above_hull_meV_per_atom": 0, "magnetic_order": "none"}, "run_times": {"this_property": ["r²SCAN relaxation in a fixed cell for the elastic constants, 7 runs (36 atoms, 32 k-points): from 25 s (3 steps) to 60 s (6 steps) on 16 vCPUs (AMD EPYC), summing to 5.8 min."]}}